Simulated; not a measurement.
{"material": "amorphous SiO₂/largely crystalline HfO₂ with an oxide layer of 75% Sn and 25% Sr", "family": "dipole layers between amorphous silica and largely crystalline hafnia", "design": {"dopant": "Sr", "codopant": "Sn", "share": 75}, "added_cations_1e14_per_cm2": {"Sn": 5.44, "Sr": 1.81}, "method": "Learned potentials made this structure. NEP89 quenched the two films, and PET-MAD relaxed them, and then, with every mass set to 25 u, melted the middle of the stack at 5000 K, held it at 3200 K for 4.5 ps, cooled it to 1400 K in 9 ps and then to 100 K, and relaxed it. r²SCAN at 500 eV (PAW, Γ point, dipole correction) then relaxed it for up to 12 steps, towards 0.12 eV/Å. Atoms tagged 0 stayed where the potentials put them, and those tagged 2 moved as one body. The undoped stacks' and crystalline oxides' values were calculated beforehand in the DFT code, with the same PAW files. A threshold shift is the vacuum step of a blank, which is the same stack with a layer of HfO₂, less this stack's.", "check_against_measurements": "This method missed its check: for six elements, differences between mean shifts were 0.32 V off, where 0.25 was allowed and predicting no change gives 0.44. That supports a large change's direction, and not its size. The other quantities are unchecked. No measured shift was compared for Sn. Measured with Sr alone, in other stacks: the most negative of five caps of unknown dose (Kirsch et al., Applied Physics Letters, 2008), whose shifts were 0.25 to 0.6 V in size (Sivasubramani et al., VLSI Symposium 2007).", "limits": "There is no silicon channel, gate metal or fixed charge, and the layer was put at the interface by hand. The potentials have no explicit long-range electrostatics. PET-MAD's energies favour large dipoles more than r²SCAN's do, so it probably exaggerates differences between layers. The slab's free faces can set its gap. The melt's height is fixed by an assumed volume for each oxide, which the added thickness mostly repeats.", "note": "This is one small glass. Its step scatters from glass to glass by 0.6 to 1.2 V, depending on the layer, so only the mean of many is a prediction. A state's shares are as the DFT code divides it among the atoms, and another division would give other shares.", "zero_of_the_shifts": "The blank only adds HfO₂ to HfO₂, which should shift nothing, yet its vacuum step lies 0.26 ± 0.05 V from that of the stack with no layer, for an unknown cause. So the zero of these shifts is unsure by about that much, and those from the blank were mostly more negative than the measured ones.", "threshold_shift_of_all_cells_V": {"mean": -0.288, "standard_error": 0.073, "cells": 123, "mean_from_the_stack_with_no_layer": -0.022}, "r2SCAN": {"vacuum_step_hafnia_less_silica_eV": -1.214, "slab_gap_eV": 2.916, "highest_filled_state_shares": {"O": 0.96, "Si": 0.0, "Hf": 0.0, "Sn": 0.01, "Sr": 0.02}, "lowest_empty_state_shares": {"O": 0.59, "Si": 0.01, "Hf": 0.09, "Sn": 0.29, "Sr": 0.02}, "threshold_shift_V": -0.714, "largest_force_left_eV_per_angstrom": 0.077, "dopants": {"Sn": {"effective_coordination_number": 5.06, "oxygen_bond_angstrom": 2.016, "share_of_its_oxygens_on_Si": 0.19, "share_of_its_oxygens_on_Hf": 0.7}, "Sr": {"effective_coordination_number": 4.9, "oxygen_bond_angstrom": 2.583, "share_of_its_oxygens_on_Si": 0.3, "share_of_its_oxygens_on_Hf": 0.5}}, "Si_O_Si_bridges": 45, "oxygens_on_one_Si": 6, "O_O_bonds": 0}, "structure_from_the_learned_potentials": {"cell_angstrom": [10.5, 10.5, 29.0], "elements": "O O O O Si O O Si Si Si O O Si O O O O Si Si O O O O O Si Si O Si O O O O O Si Si Si O Si Si Si Si O O O O O O Si O O O O O O O O O O Si Si Si O O Si O O Si O O O Si O O O O O Hf O O Hf O O O O Hf O O O O O O O Hf O Hf O Hf O O Hf O O Hf Hf Hf Hf O Hf Hf O O Hf O O Hf O O O O O O Hf Hf O Hf O O O O O Hf Hf Hf O O Hf O Hf O O Hf O O O Sn Sr O O O O O Sn O O Sn Sr O O O Sn Sn Sn O O O O", "tags": "1011010000011000100100010110010101111111100011011001010111101110100100012111122221221221111122111222111211122112121221212111211212122222122112221111111111111111111111", "positions_angstrom": [[1.419, 6.02, 10.424], [8.428, 9.501, 7.242], [1.251, 2.542, 9.421], [0.083, 5.623, 12.788], [6.46, 1.243, 5.766], [0.692, 9.507, 12.343], [7.334, 5.438, 5.483], [0.918, 10.482, 6.28], [5.293, 10.36, 8.011], [8.407, 6.592, 5.941], [3.147, 2.494, 5.849], [4.161, 5.995, 14.7], [8.177, 6.751, 10.266], [2.041, 4.934, 5.819], [6.105, 4.55, 7.733], [6.341, 0.931, 7.358], [5.049, 10.111, 9.597], [0.314, 2.493, 8.093], [7.405, 8.448, 7.938], [1.642, 10.175, 9.856], [0.814, 1.424, 7.003], [8.409, 8.034, 5.111], [5.873, 8.886, 7.549], [4.654, 5.05, 10.073], [0.693, 5.272, 6.687], [4.823, 9.992, 11.221], [5.325, 1.001, 11.637], [3.574, 0.929, 5.894], [9.287, 2.164, 8.486], [5.574, 5.945, 12.458], [3.861, 0.274, 7.37], [3.28, 9.907, 11.766], [2.281, 0.068, 5.382], [0.404, 9.571, 9.022], [10.104, 9.382, 13.561], [1.438, 5.421, 11.905], [8.535, 7.022, 11.839], [0.417, 6.541, 9.307], [8.993, 1.399, 9.88], [9.264, 6.48, 13.176], [1.775, 10.317, 11.446], [7.872, 6.982, 7.433], [10.147, 10.115, 5.332], [5.003, 0.852, 5.096], [5.389, 8.677, 11.96], [0.154, 8.098, 9.548], [0.218, 3.897, 7.352], [6.04, 2.145, 10.729], [1.667, 1.367, 11.87], [9.927, 5.966, 5.916], [1.153, 6.205, 7.915], [7.079, 5.594, 10.286], [7.592, 0.254, 5.106], [3.207, 9.653, 18.186], [3.555, 4.084, 7.86], [7.447, 1.453, 10.279], [2.598, 6.136, 12.707], [5.227, 2.627, 9.391], [0.914, 2.523, 11.024], [6.264, 4.364, 6.101], [5.863, 5.06, 11.193], [9.616, 10.425, 9.555], [9.424, 5.97, 9.536], [4.898, 4.13, 8.773], [9.821, 2.159, 11.076], [6.743, 2.852, 5.651], [3.355, 4.049, 6.234], [1.48, 3.82, 11.744], [0.94, 9.397, 7.484], [4.732, 4.597, 5.546], [8.635, 9.6, 5.633], [7.657, 8.147, 9.546], [4.617, 9.611, 22.089], [3.536, 6.189, 18.427], [3.276, 7.94, 20.251], [0.707, 0.714, 19.86], [8.531, 4.122, 15.603], [7.386, 0.865, 23.848], [2.088, 9.609, 21.882], [0.846, 2.612, 23.471], [7.385, 7.867, 23.86], [8.269, 3.462, 17.762], [7.385, 4.36, 23.854], [4.942, 4.365, 23.897], [4.55, 8.086, 18.514], [4.942, 7.859, 23.9], [4.621, 2.614, 22.084], [8.548, 7.818, 20.266], [8.686, 9.328, 18.131], [0.781, 4.448, 20.044], [3.246, 4.352, 20.277], [3.121, 8.438, 14.186], [6.091, 2.612, 23.477], [9.864, 9.611, 22.091], [4.822, 2.756, 15.366], [5.701, 10.004, 18.777], [9.958, 4.529, 18.48], [4.944, 0.864, 23.9], [7.337, 6.12, 21.899], [6.089, 9.611, 23.48], [8.637, 4.389, 20.179], [0.278, 9.839, 14.947], [1.66, 2.955, 16.56], [0.84, 6.112, 23.473], [1.629, 2.496, 19.849], [1.84, 9.615, 19.751], [8.396, 0.701, 16.231], [3.503, 7.862, 22.368], [6.085, 6.113, 23.48], [6.463, 4.198, 15.525], [3.286, 0.887, 20.199], [8.75, 7.863, 22.382], [5.244, 7.746, 16.707], [7.335, 9.613, 21.895], [7.385, 2.802, 19.587], [4.62, 6.114, 22.08], [10.198, 4.366, 23.902], [0.721, 6.186, 18.126], [2.139, 7.865, 23.846], [8.067, 0.937, 20.097], [9.866, 6.115, 22.087], [2.014, 6.147, 19.787], [7.388, 9.545, 19.711], [4.45, 1.142, 16.422], [3.506, 4.363, 22.365], [6.108, 7.752, 19.747], [6.089, 4.366, 20.169], [2.092, 2.614, 21.882], [4.16, 4.195, 16.726], [2.139, 4.359, 23.84], [4.556, 4.257, 18.773], [3.508, 0.862, 22.366], [8.754, 4.364, 22.38], [10.199, 0.863, 23.9], [9.868, 2.616, 22.088], [0.844, 9.609, 23.472], [0.775, 7.873, 20.1], [8.756, 0.863, 22.377], [2.139, 0.86, 23.836], [6.061, 5.528, 18.058], [7.204, 6.056, 19.712], [2.09, 6.118, 21.887], [10.197, 7.86, 23.904], [7.341, 2.618, 21.893], [4.296, 0.895, 18.385], [2.726, 0.13, 14.767], [8.505, 5.692, 14.349], [0.397, 2.776, 18.246], [0.707, 9.068, 17.766], [6.042, 1.594, 14.265], [6.201, 3.5, 11.615], [4.274, 7.293, 13.096], [0.081, 4.293, 16.216], [1.126, 1.132, 16.419], [7.889, 1.064, 14.371], [1.772, 6.669, 15.077], [2.871, 2.73, 14.9], [9.882, 7.808, 13.887], [8.731, 10.188, 13.238], [9.895, 7.746, 18.645], [10.075, 10.402, 16.812], [5.384, 5.838, 16.185], [5.607, 2.402, 18.698], [8.844, 2.766, 14.306], [2.936, 2.623, 18.251], [8.637, 6.228, 18.183]]}, "structure_after_r2SCAN": {"cell_angstrom": [10.5, 10.5, 29.0], "elements": "O O O O Si O O Si Si Si O O Si O O O O Si Si O O O O O Si Si O Si O O O O O Si Si Si O Si Si Si Si O O O O O O Si O O O O O O O O O O Si Si Si O O Si O O Si O O O Si O O O O O Hf O O Hf O O O O Hf O O O O O O O Hf O Hf O Hf O O Hf O O Hf Hf Hf Hf O Hf Hf O O Hf O O Hf O O O O O O Hf Hf O Hf O O O O O Hf Hf Hf O O Hf O Hf O O Hf O O O Sn Sr O O O O O Sn O O Sn Sr O O O Sn Sn Sn O O O O", "tags": "1011010000011000100100010110010101111111100011011001010111101110100100012111122221221221111122111222111211122112121221212111211212122222122112221111111111111111111111", "positions_angstrom": [[1.678, 6.162, 10.424], [8.428, 9.501, 7.242], [1.285, 2.684, 9.382], [0.236, 5.962, 12.709], [6.46, 1.243, 5.766], [0.926, 9.772, 12.195], [7.334, 5.438, 5.483], [0.918, 10.482, 6.28], [5.293, 10.36, 8.011], [8.407, 6.592, 5.941], [3.147, 2.494, 5.849], [4.616, 6.511, 14.811], [8.306, 6.91, 10.341], [2.041, 4.934, 5.819], [6.105, 4.55, 7.733], [6.341, 0.931, 7.358], [5.218, 10.204, 9.603], [0.314, 2.493, 8.093], [7.405, 8.448, 7.938], [1.766, 10.387, 9.723], [0.814, 1.424, 7.003], [8.409, 8.034, 5.111], [5.873, 8.886, 7.549], [4.744, 5.128, 10.027], [0.693, 5.272, 6.687], [5.017, 10.094, 11.213], [5.417, 1.111, 11.685], [3.574, 0.929, 5.894], [9.287, 2.164, 8.486], [5.603, 6.024, 12.422], [3.861, 0.274, 7.37], [3.454, 9.938, 11.6], [2.281, 0.068, 5.382], [0.504, 9.649, 9.041], [10.519, 9.785, 13.528], [1.616, 5.617, 11.937], [8.638, 7.314, 11.896], [0.575, 6.623, 9.36], [9.085, 1.442, 9.926], [9.536, 6.919, 13.182], [2.017, 10.533, 11.301], [7.872, 6.982, 7.433], [10.147, 10.115, 5.332], [5.003, 0.852, 5.096], [5.628, 8.82, 11.978], [0.365, 8.187, 9.624], [0.218, 3.897, 7.352], [6.137, 2.242, 10.756], [1.992, 1.588, 11.722], [9.927, 5.966, 5.916], [1.153, 6.205, 7.915], [7.198, 5.762, 10.335], [7.592, 0.254, 5.106], [4.076, 10.27, 18.004], [3.555, 4.084, 7.86], [7.549, 1.532, 10.358], [2.78, 6.275, 12.812], [5.265, 2.658, 9.429], [1.042, 2.688, 10.996], [6.264, 4.364, 6.101], [5.948, 5.176, 11.144], [9.701, 10.465, 9.602], [9.576, 6.099, 9.682], [4.898, 4.13, 8.773], [9.972, 2.205, 11.094], [6.743, 2.852, 5.651], [3.355, 4.049, 6.234], [1.501, 4.009, 11.761], [0.94, 9.397, 7.484], [4.732, 4.597, 5.546], [8.635, 9.6, 5.633], [7.748, 8.238, 9.535], [5.571, 10.261, 21.95], [4.45, 6.824, 18.286], [4.21, 8.597, 20.094], [1.607, 1.34, 19.823], [9.192, 4.632, 15.606], [8.34, 1.515, 23.71], [3.042, 10.26, 21.744], [1.8, 3.262, 23.332], [8.34, 8.518, 23.721], [9.09, 4.097, 17.681], [8.34, 5.01, 23.716], [5.897, 5.016, 23.758], [5.456, 8.724, 18.344], [5.896, 8.51, 23.761], [5.575, 3.264, 21.945], [9.463, 8.474, 20.133], [9.485, 9.907, 17.974], [1.702, 5.117, 19.87], [4.158, 4.983, 20.129], [3.385, 8.78, 14.101], [7.045, 3.262, 23.338], [10.818, 10.261, 21.953], [5.52, 3.323, 15.179], [6.569, 10.628, 18.654], [10.848, 5.171, 18.349], [5.898, 1.514, 23.761], [8.291, 6.77, 21.76], [7.044, 10.261, 23.342], [9.553, 5.021, 20.049], [0.818, 10.233, 14.859], [2.391, 3.495, 16.431], [1.795, 6.762, 23.334], [2.506, 3.111, 19.732], [2.749, 10.255, 19.625], [9.07, 1.362, 16.157], [4.457, 8.512, 22.229], [7.039, 6.763, 23.342], [7.135, 4.679, 15.442], [4.197, 1.5, 20.062], [9.704, 8.514, 22.243], [6.107, 8.326, 16.522], [8.29, 10.263, 21.756], [8.269, 3.426, 19.503], [5.574, 6.764, 21.942], [11.152, 5.016, 23.763], [1.624, 6.848, 17.941], [3.093, 8.515, 23.708], [8.962, 1.561, 19.951], [10.82, 6.766, 21.948], [2.939, 6.791, 19.639], [8.254, 10.18, 19.592], [5.333, 1.714, 16.282], [4.46, 5.013, 22.226], [7.019, 8.376, 19.576], [6.997, 5.019, 20.053], [3.047, 3.264, 21.744], [4.944, 4.709, 16.667], [3.093, 5.009, 23.701], [5.474, 4.862, 18.652], [4.462, 1.512, 22.227], [9.708, 5.014, 22.241], [11.153, 1.514, 23.761], [10.822, 3.266, 21.949], [1.798, 10.26, 23.334], [1.696, 8.503, 19.963], [9.71, 1.513, 22.238], [3.093, 1.51, 23.698], [6.953, 6.13, 17.891], [8.105, 6.687, 19.567], [3.044, 6.768, 21.748], [11.151, 8.51, 23.765], [8.295, 3.268, 21.755], [5.174, 1.517, 18.239], [3.454, 0.482, 14.826], [8.897, 6.27, 14.506], [1.201, 3.366, 18.166], [1.52, 9.76, 17.645], [6.705, 2.172, 14.026], [6.311, 3.631, 11.569], [4.453, 7.501, 13.067], [0.832, 4.898, 16.122], [1.756, 1.71, 16.197], [8.531, 1.672, 14.29], [2.076, 7.158, 15.247], [3.566, 3.213, 14.807], [10.223, 8.235, 13.835], [9.18, 10.653, 13.26], [10.791, 8.394, 18.531], [10.746, 10.987, 16.669], [6.087, 6.394, 16.071], [6.474, 3.007, 18.646], [9.54, 3.345, 14.234], [3.718, 3.11, 18.087], [9.545, 6.868, 18.062]]}, "run_times": ["melt and quench of 2 cells with the learned potential PET-MAD, 64 runs (166 atoms): 2,169 to 5,450 s each on 4 vCPUs (AMD EPYC, Intel Xeon).", "r²SCAN relaxation, 127 runs (166 atoms): 110 to 1,096 s each on 16 vCPUs (AMD EPYC, Intel Xeon).", "HSE06 single point, 4 runs (166 atoms): 696 to 1,161 s each on 16 vCPUs (Intel Xeon)."]}